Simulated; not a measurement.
{"material": "amorphous In₂O₃", "defect": "Si in place of In", "method": "These results are calculated by density functional theory, in the hybrid HSE06 unless a key names another functional. The film is modelled by 6 periodic cells, with no surface, which were chosen from 8 for a low energy and a wide gap. First the learned potential PET-MAD-S 1.6 quenched them from the melt at about 60 K/ps, with springs to keep hot anions from pairing. r²SCAN then aged each by keeping whichever of over 100 local disturbances lowered it, and r²SCAN+rVV10 relaxed it to zero stress. Plain r²SCAN then relaxed its atoms once more. Each site is a random In atom of a cell. The film only relaxes about the defect, and isn't melted or annealed with it, so an impurity that was there during growth may be bonded otherwise. Our plane-wave PAW DFT code relaxed each charge at fixed volume and spin, first in r²SCAN (500 eV) from distorted starts and from the neighbouring charges' structures, and then in HSE06 (450 eV) from the best of those, at the k-point (¼, ¼, ¼), with Γ too for the band edges. Spin–orbit coupling and zero-point motion are left out. Charged cells have Kumagai and Oba's correction, and vertical levels that of Gake et al., both in our own code, with the film's dielectric constants from perturbation theory in r²SCAN, at Γ in one to three of its cells.", "known_error": "In our tests, mostly on vacancies, H and main-group guests in oxides and nitrides, a site's thermodynamic level in HSE06 moved by 0.05 eV in VASP at the same structures (root mean square), by 0.2 in a cell four times as large, and by 0.2 with 60% more starts, which moved a mean of six sites by 0.1. Most hardly moved, and a few by 1 eV or more. Those starts moved HSE06's vertical levels by 0.4 eV, and formation energies in both HSE06 and r²SCAN by 0.2, apart from two sites in Si₃N₄. Where we compared them, HSE06's gaps of such cells lay from about 1.5 eV under measured ones (SiO₂ and AlN) to about 1 over (Nb₂O₅), so whether a level near an edge is in a real film's gap isn't settled.", "check_against_measurements": "In HSE06, eleven vertical levels in amorphous oxides were 0.9 eV from measured absorption, photoemission and detrapping energies (root mean square), which misses our bar of 0.6, though an absorption also has the attraction that these leave out. The error in a change was 1.2 eV, against 2.1 for predicting none. HSE06's thermodynamic levels in two silicate glasses failed against redox potentials in melts: under 80% of pairs were in order, and changes were worse than predicting none. A melt compensates each charge and these cells don't, and the errors follow the defect's charge, by about 1 eV for each unit.", "definitions": "A level is the Fermi level at which two relaxed charges are equal in energy, whatever barrier lies between them. A vertical level keeps the atoms of its first charge, and has no attraction between electron and hole. Each method's edges are its own highest filled and lowest empty levels of the same cell with nothing added. They can be tail states, and they and the film's own traps can lie on the miscoordinated atoms that a fast quench leaves. U is the level at which a charge gains an electron less that at which it loses one. It is given only at sites where every carrier is on or beside the defect, and the spin on the Si changes in both steps with no bond between anions made or broken, so its mean needn't be the difference of the mean levels. A carrier counts as spread if under about half of it lies in a sphere of 15 atoms' volume. So small a cell can't hold a shallow, hydrogen-like state. A state with no unpaired electron is spin-restricted. Each method has its own state of each charge, which is the lowest that it found, except that one with a spread carrier has to be 0.7 eV lower to count, and one with a carrier trapped elsewhere 0.5 eV. Charges that weren't tried can be lower, as the film itself can trap further carriers. A bond is any contact within 0.45 Å of the covalent radii's sum that no third atom bridges at over 80°. Formation energies have the Fermi level at the method's own valence edge, and exchange atoms with Si and tetragonal In. They leave out what the glass itself gained, where undoing the defect shows a gain. If the Si held all the change, its formal valence would be the charge plus 3. An atom's spin or share is that in its Voronoi cell.", "charges_tried": ["+1", "0", "−1"], "site": "3 of 6", "place_angstrom": [10.11, 0.87, 4.12], "bonds_of_the_In_that_was_there_in_r2scan": "O at 2.08, O at 2.11, O at 2.12, O at 2.18, O at 2.23, O at 2.31 Å", "the_host_cells_atoms_by_number_of_bonds_in_r2scan": {"In": {"5": 12, "6": 27, "7": 3}, "O": {"3": 9, "4": 54}}, "structure_before_relaxing_made_from_the_r2scan_host": {"lattice_angstrom": [[11.157, -0.24, 0.018], [-0.244, 11.034, -0.193], [0.017, -0.194, 11.084]], "positions_angstrom": {"In1": [0.47, 8.95, 3.51], "In2": [3.55, 8.64, 10.26], "In3": [1.09, 5.48, 7.4], "In4": [9.21, 4.5, 9.95], "In5": [7.95, 6.46, 6.85], "In6": [1.01, 10.67, 9.83], "In7": [0.74, 6.39, 1.38], "In8": [0.86, 4.03, 4.41], "In9": [8.56, 1.21, 9.35], "In10": [11.67, 1.39, 7.48], "In11": [6.11, 6.5, 10.21], "In12": [6.25, 3.25, 8.93], "In13": [3.61, 3.58, 2.26], "In14": [5.99, 6.28, 3.59], "In15": [4.14, 3.35, 5.49], "In16": [9.55, 10.64, 0.84], "In17": [5.46, 0.88, 3.47], "In18": [9.49, 3.65, 6.98], "In19": [9.84, 6.18, 4.03], "In20": [6.58, 3.97, 1.04], "In21": [2.51, 0.36, 5.22], "In22": [7.52, 0.49, 6.23], "In23": [6.46, 9.7, 0.56], "In24": [8.75, 7.3, 1.02], "In25": [5.17, 8.95, 5.55], "In26": [7.95, 8.87, 3.91], "In27": [1.12, 2.9, 10.88], "In28": [4.37, 0.89, 0.36], "In29": [7.74, 9.24, 8.67], "In30": [1.61, 0.7, 2.09], "In31": [5.0, 0.0, 8.32], "In32": [10.63, 7.41, 9.22], "In33": [3.22, 5.49, 10.63], "In34": [4.6, 6.03, 7.37], "In35": [2.7, 6.57, 4.72], "In36": [7.37, 3.56, 4.64], "In37": [2.17, 9.01, 7.15], "In38": [3.51, 8.71, 2.14], "In39": [9.76, 3.06, 2.04], "In40": [3.2, 2.87, 8.47], "In41": [10.21, 9.56, 6.38], "O42": [4.48, 7.74, 3.77], "O43": [10.48, 7.41, 2.28], "O44": [2.34, 7.29, 11.41], "O45": [11.59, 2.15, 3.17], "O46": [0.45, 10.48, 7.79], "O47": [2.77, 2.06, 6.6], "O48": [2.87, 4.49, 3.97], "O49": [7.67, 5.64, 0.16], "O50": [9.03, -0.25, 7.83], "O51": [0.63, 6.06, 5.23], "O52": [3.76, 10.48, 6.22], "O53": [8.0, 10.67, 10.46], "O54": [8.98, 1.17, 2.35], "O55": [1.64, 1.67, 9.26], "O56": [5.71, 4.85, 5.12], "O57": [0.26, 1.12, 0.41], "O58": [8.79, 10.46, 4.99], "O59": [6.82, 1.4, 8.03], "O60": [1.27, 7.44, 8.21], "O61": [9.19, 7.98, 7.71], "O62": [7.86, 4.43, 8.14], "O63": [9.8, 8.12, 4.79], "O64": [3.57, 1.82, 3.9], "O65": [5.04, 8.04, 0.63], "O66": [2.92, 9.96, 8.8], "O67": [5.2, 10.19, 10.09], "O68": [8.83, 2.22, 5.49], "O69": [5.4, 2.26, 1.7], "O70": [1.91, 7.46, 2.98], "O71": [3.68, 7.68, 6.34], "O72": [5.12, 5.07, 2.12], "O73": [2.73, 2.16, 1.0], "O74": [2.94, 5.16, 6.44], "O75": [2.05, 4.72, 1.01], "O76": [7.92, 3.87, 2.69], "O77": [4.59, 1.72, 9.54], "O78": [6.85, 7.59, 5.31], "O79": [4.83, 3.87, 7.57], "O80": [2.47, 10.46, 0.33], "O81": [7.9, 6.83, 2.96], "O82": [4.1, 6.83, 9.28], "O83": [-0.35, 10.62, 2.59], "O84": [10.3, 5.34, 8.24], "O85": [6.23, 9.78, 7.26], "O86": [6.24, 10.34, 4.36], "O87": [10.07, 2.36, 8.57], "O88": [10.81, 4.73, 2.88], "O89": [7.68, 2.82, 10.48], "O90": [2.0, 4.4, 9.26], "O91": [10.4, 3.61, 0.18], "O92": [8.73, 5.08, 5.48], "O93": [10.6, 9.11, 10.46], "O94": [0.36, 3.59, 6.43], "O95": [6.38, 6.82, 8.09], "O96": [7.57, 8.02, 10.38], "O97": [6.04, 2.02, 5.14], "O98": [8.12, 9.28, 1.8], "O99": [5.14, -0.52, 1.96], "O100": [1.11, 9.32, 5.44], "O101": [5.18, 4.52, 10.42], "O102": [0.42, 0.77, 5.58], "O103": [10.32, 6.18, 10.9], "O104": [2.32, 10.29, 3.16], "Si105": [10.11, 0.87, 4.12]}}, "gap_in_hse06_ev": 2.2, "gap_in_r2scan_ev": 1.2, "levels": [{"charges": "+1/0", "above_valence_edge_in_hse06_ev": null, "below_conduction_edge_in_hse06_ev": null, "notes_on_hse06": ["Here there is no value, as a carrier is spread over the cell at charge 0."]}, {"charges": "0/−1", "above_valence_edge_in_hse06_ev": null, "below_conduction_edge_in_hse06_ev": null, "notes_on_hse06": ["Here there is no value, as a carrier is spread over the cell at charge 0 and −1."]}], "states_in_hse06": [{"charge": "+1", "unpaired_electrons": 0, "lowest_of_the_charges_tried_at_fermi_levels": "throughout the gap", "formation_energy_in_r2scan_ev": -5.04, "correction_included_in_hse06_ev": -0.02, "bonds_of_the_added_Si": "O at 1.69, O at 1.70, O at 1.71, O at 1.78, O at 1.81 Å", "unpaired_electrons_tried_in_either_method": [0], "starts": {"HSE06": 1, "r²SCAN": 7}, "largest_force_ev_per_angstrom": 0.005, "relaxed_positions_of_atoms_that_moved_over_0.15_angstrom": {"In1": [0.6, 8.84, 3.51], "In5": [7.95, 6.67, 6.75], "In8": [0.73, 4.03, 4.52], "In15": [4.03, 3.45, 5.58], "In18": [9.35, 3.74, 7.09], "In26": [8.03, 9.03, 3.85], "In30": [1.94, 0.49, 2.05], "In36": [7.19, 3.66, 4.75], "In38": [3.51, 8.33, 2.07], "In39": [9.65, 2.97, 2.23], "O45": [11.11, 2.12, 3.6], "O48": [2.78, 4.28, 4.01], "O54": [9.27, 0.93, 2.61], "O56": [5.66, 5.08, 5.29], "O57": [0.4, 0.99, 0.55], "O58": [9.0, 10.76, 4.66], "O62": [7.81, 4.39, 8.37], "O64": [3.21, 1.37, 3.65], "O68": [8.46, 2.38, 5.74], "O69": [5.29, 2.36, 1.73], "O70": [1.92, 7.15, 3.02], "O76": [7.82, 3.75, 2.78], "O78": [6.92, 7.79, 5.23], "O80": [2.6, 10.53, 0.17], "O83": [-0.15, 10.74, 2.83], "O86": [6.31, 10.51, 4.43], "O89": [7.55, 2.73, 10.58], "O91": [10.3, 3.44, 0.32], "O94": [0.23, 3.61, 6.52], "O97": [5.63, 2.28, 4.92], "O99": [5.33, -0.38, 1.86], "O102": [0.27, 0.77, 5.43], "O104": [2.38, 9.83, 2.93], "Si105": [10.4, 0.61, 3.96]}}, {"charge": "0", "unpaired_electrons": 1, "carriers": "some spread over the cell", "bonds_of_the_added_Si": "O at 1.70, O at 1.71, O at 1.71, O at 1.78, O at 1.81 Å", "atoms_with_most_spin": [{"atom": "In5", "spin": 0.02, "from_the_added_atom_angstrom": 6.2, "bonds": "O at 2.01, O at 2.06, O at 2.12, O at 2.15 Å"}], "unpaired_electrons_tried_in_either_method": [1], "starts": {"HSE06": 2, "r²SCAN": 8}, "largest_force_ev_per_angstrom": 0.004, "relaxed_positions_of_atoms_that_moved_over_0.15_angstrom": {"In1": [0.59, 8.84, 3.52], "In5": [7.95, 6.65, 6.76], "In8": [0.74, 4.03, 4.52], "In15": [4.03, 3.45, 5.58], "In18": [9.35, 3.73, 7.09], "In26": [8.02, 9.03, 3.86], "In30": [1.93, 0.51, 2.06], "In36": [7.2, 3.66, 4.75], "In38": [3.53, 8.39, 2.07], "In39": [9.66, 2.97, 2.23], "O45": [11.12, 2.11, 3.59], "O48": [2.78, 4.29, 4.02], "O54": [9.26, 0.94, 2.62], "O56": [5.65, 5.09, 5.3], "O57": [0.39, 1.01, 0.55], "O58": [9.01, 10.76, 4.67], "O62": [7.81, 4.41, 8.36], "O64": [3.21, 1.41, 3.64], "O68": [8.47, 2.38, 5.74], "O70": [1.93, 7.18, 3.02], "O76": [7.82, 3.74, 2.78], "O78": [6.93, 7.79, 5.24], "O80": [2.6, 10.52, 0.19], "O83": [-0.16, 10.74, 2.83], "O86": [6.31, 10.51, 4.43], "O89": [7.56, 2.73, 10.58], "O91": [10.3, 3.44, 0.32], "O94": [0.24, 3.61, 6.51], "O97": [5.64, 2.27, 4.93], "O99": [5.3, -0.42, 1.88], "O102": [0.28, 0.77, 5.42], "O104": [2.38, 9.88, 2.98], "Si105": [10.4, 0.61, 3.96]}}, {"charge": "−1", "unpaired_electrons": 0, "carriers": "some spread over the cell", "bonds_of_the_added_Si": "O at 1.70, O at 1.71, O at 1.72, O at 1.78, O at 1.80 Å", "other_minima": [{"uncorrected_energy_over_this_in_hse06_ev": 0.12, "unpaired_electrons": 0}], "unpaired_electrons_tried_in_either_method": [0, 2], "starts": {"HSE06": 2, "r²SCAN": 16}, "largest_force_ev_per_angstrom": 0.052, "relaxed_positions_of_atoms_that_moved_over_0.15_angstrom": {"In5": [7.94, 6.62, 6.78], "In8": [0.74, 4.03, 4.52], "In15": [4.03, 3.45, 5.58], "In18": [9.36, 3.72, 7.08], "In26": [8.02, 9.02, 3.86], "In30": [1.92, 0.54, 2.06], "In36": [7.2, 3.66, 4.74], "In38": [3.54, 8.46, 2.08], "In39": [9.67, 2.98, 2.22], "O45": [11.15, 2.11, 3.57], "O48": [2.78, 4.31, 4.02], "O54": [9.26, 0.95, 2.64], "O56": [5.65, 5.09, 5.31], "O57": [0.39, 1.02, 0.56], "O58": [9.01, 10.76, 4.68], "O62": [7.81, 4.44, 8.34], "O64": [3.22, 1.46, 3.62], "O68": [8.48, 2.38, 5.73], "O70": [1.94, 7.23, 3.02], "O76": [7.83, 3.74, 2.77], "O78": [6.93, 7.78, 5.26], "O80": [2.58, 10.51, 0.21], "O83": [-0.17, 10.74, 2.81], "O86": [6.32, 10.51, 4.42], "O89": [7.57, 2.74, 10.56], "O91": [10.3, 3.44, 0.31], "O97": [5.64, 2.27, 4.93], "O102": [0.29, 0.77, 5.4], "O104": [2.37, 9.93, 3.03], "Si105": [10.4, 0.61, 3.96]}}]}